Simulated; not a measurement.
{"series": "Atoms on a site of W, beside Cl on a site of S, in monolayer WS₂", "what_changes": "what is put in", "about": "These values are gathered from the members' own records, and the series may have further members that aren't given here. A pair of members is compared in the methods that have both. The methods disagree on it if two put it in opposite orders, each by more than any stated margin, and it's otherwise too close to tell if one is within that margin. Signs are counted likewise. A percentage is null where the mean size is within the margin. Agreement between methods doesn't show that they're right.", "quantities": [{"quantity": "the neutral defect's formation energy, with every element from its own phase, in eV", "methods_and_checks": ["Plane-wave DFT, of single defects or pairs in free-standing monolayers, in cells of 72 to 252 sites at Γ, with no spin–orbit coupling. Each charge's lowest shape and spin was searched for, and charged cells are corrected to a lone defect. HSE06, r²SCAN+rVV10 and rev-vdW-DF2 are relaxed on their own lattices. The screened hybrid, whose exact exchange follows the sheet's screening, is a single point on HSE06's structure. X_Y is X on a site of Y, v a vacancy, ad an adatom and i an interstitial. The levels missed their lab check, by about 15% of the gap against 12 that were measured on substrates, and ordered those no better than chance. HSE06's type of doping was right in 24 of 26 cases. No formation energy was checked against a measurement."], "members": [{"member": "V_W–Cl_S", "note": "Its reservoir is a metal that HSE06 suits poorly.", "HSE06": -0.23, "r²SCAN+rVV10": -0.54, "rev-vdW-DF2": -0.36}, {"member": "Nb_W–Cl_S", "HSE06": -0.91, "r²SCAN+rVV10": -1.18, "rev-vdW-DF2": -0.92}], "agreement": {"margin": 0.1, "all methods": {"on_each_member's_sign": {"agree": 2, "disagree": 0}, "on_each_pair's_order": {"agree": 1, "disagree": 0}}, "r²SCAN+rVV10 against HSE06": {"on_each_member's_sign": {"agree": 2, "disagree": 0}, "on_each_pair's_order": {"agree": 1, "disagree": 0}, "mean_difference": -0.29, "mean_absolute_difference_as_percent_of_the_mean_size": 50.9, "mean_absolute_difference_in_changes_between_members_as_percent_of_their_mean_size": 5.9}, "rev-vdW-DF2 against HSE06": {"on_each_member's_sign": {"agree": 2, "disagree": 0}, "on_each_pair's_order": {"agree": 1, "disagree": 0}, "mean_difference": -0.07, "mean_absolute_difference_as_percent_of_the_mean_size": 12.3, "mean_absolute_difference_in_changes_between_members_as_percent_of_their_mean_size": 17.6}}}, {"quantity": "the (0/-1) level, in eV above the middle of each method's own gap", "methods_and_checks": ["Plane-wave DFT, of single defects or pairs in free-standing monolayers, in cells of 72 to 252 sites at Γ, with no spin–orbit coupling. Each charge's lowest shape and spin was searched for, and charged cells are corrected to a lone defect. HSE06, r²SCAN+rVV10 and rev-vdW-DF2 are relaxed on their own lattices. The screened hybrid, whose exact exchange follows the sheet's screening, is a single point on HSE06's structure. X_Y is X on a site of Y, v a vacancy, ad an adatom and i an interstitial. The levels missed their lab check, by about 15% of the gap against 12 that were measured on substrates, and ordered those no better than chance. HSE06's type of doping was right in 24 of 26 cases. No formation energy was checked against a measurement."], "members": [{"member": "V_W–Cl_S", "note": "HSE06's gap is 2.36 eV.", "HSE06": 0.72, "screened hybrid": 0.89, "r²SCAN+rVV10": 0.97, "rev-vdW-DF2": 1.11}, {"member": "Nb_W–Cl_S", "note": "HSE06's gap is 2.36 eV. At the charge -1, r²SCAN+rVV10 has another shape or spin than HSE06, and rev-vdW-DF2 starts from that.", "HSE06": 1.33, "screened hybrid": 1.32, "r²SCAN+rVV10": 1.28, "rev-vdW-DF2": 1.24}], "agreement": {"margin": 0.1, "all methods": {"on_each_member's_sign": {"agree": 2, "disagree": 0}, "on_each_pair's_order": {"agree": 1, "disagree": 0}}, "screened hybrid against HSE06": {"on_each_member's_sign": {"agree": 2, "disagree": 0}, "on_each_pair's_order": {"agree": 1, "disagree": 0}, "mean_difference": 0.08, "mean_absolute_difference_as_percent_of_the_mean_size": 8.8, "mean_absolute_difference_in_changes_between_members_as_percent_of_their_mean_size": 29.5}, "r²SCAN+rVV10 against HSE06": {"on_each_member's_sign": {"agree": 2, "disagree": 0}, "on_each_pair's_order": {"agree": 1, "disagree": 0}, "mean_difference": 0.1, "mean_absolute_difference_as_percent_of_the_mean_size": 14.6, "mean_absolute_difference_in_changes_between_members_as_percent_of_their_mean_size": 49.2}, "rev-vdW-DF2 against HSE06": {"on_each_member's_sign": {"agree": 2, "disagree": 0}, "on_each_pair's_order": {"agree": 1, "disagree": 0}, "mean_difference": 0.15, "mean_absolute_difference_as_percent_of_the_mean_size": 23.4, "mean_absolute_difference_in_changes_between_members_as_percent_of_their_mean_size": 78.7}}}]}